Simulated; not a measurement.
{"material": "amorphous Sb₂₈Te₄₁S₃₁", "family": "selector and phase-change alloys", "design": {"base": "Te", "second": "S", "second_percent": 31, "third": "Sb", "third_percent": 28, "fourth": null, "fourth_percent": 0}, "nominal_atomic_percent": {"S": 31.0, "Sb": 28.0, "Te": 41.0}, "method": "One cell of this glass, which learned potentials quenched from the melt and DFT then relaxed. One cell's values scatter about the glass's. The melts were cooled under a load, which was chosen to bring six trial glasses near their measured densities. So fast a quench leaves more disorder than a real glass has, and the composition may really crystallise or unmix. VASP then calculated the cells in r²SCAN+rVV10 at one k-point, without spin. A cell counts as relaxed if no force is over 0.15 eV/Å. A learned potential proposes how the ions follow a strain or a field, and directions in which it slides are pinned. That can leave one cell's modulus a fifth too high. The moduli are Voigt's averages, an upper bound. Neighbours are counted within 0.4 Å of the sum of their covalent radii but not across four-membered rings, and their means are over the atoms. The mean bond length averages each kind of bond's median. The formation energy is from the elements' crystals and molecules, whose runs had their own cutoff and k-meshes, with no correction. The electrons' responses are plain r²SCAN's. The spectrum is of independent electrons on a finer mesh, with the empty bands raised by HSE06's shift. Tauc's line is fitted where α is 100,000 to 400,000 per cm. The index is at 1550 nm, from that spectrum alone. The index leaves out the defects' absorption, below the Tauc gap or under 0.25 eV in r²SCAN. A nearly gapless cell's index can be a fifth from the others'.", "check_against_measurements": {"summary": "Against measurements on chalcogenide films and glasses, this method's mean error, and its root-mean-square error in a change, were: density 3% low and 4% (32 cases, and 1 with no value); Young's modulus 14% low and 20% (32 cases); index 7% high and 11% (18 cases); dielectric constant κ 4% high and 24% (8 cases, and 2 with no value); Tauc gap 22% low and 29% (27 cases). Over amorphous materials of all sorts, they were 1% high and 2% for 50 bond lengths, and 1% high and 13% for 53 coordination numbers. Between like materials the Tauc gap did no better than predicting no change. There were too few cases to judge dielectric constant κ. No formation energy or thermal conductivity was compared.", "properties": {"density": {"bar": "met", "least_change_taken_as_resolved": "10%"}, "Young's modulus": {"bar": "missed, with an error in a change of 20%, against a bar of 13% and 44% for predicting no change", "least_change_taken_as_resolved": "22%"}, "refractive index": {"bar": "missed, with an error in a change of 11%, against a bar of 3.5% and 22% for predicting no change", "least_change_taken_as_resolved": "13%"}, "mean bond length": {"bar": "missed, with an error in a change of 2.7% among films, against a bar of 2% and 22% for predicting no change", "least_change_taken_as_resolved": "4%"}, "mean coordination number": {"bar": "missed, with an error in a change of 13% (15% among films), against a bar of 10% and 69% for predicting no change", "least_change_taken_as_resolved": "17%"}}, "failed": {"Tauc gap, between like materials": "an error in a change of 29%, against a bar of 9% and 24% for predicting no change"}}, "atoms_in_the_cell": {"S": 31, "Sb": 28, "Te": 41}, "density_g_per_cm3": 5.056, "youngs_modulus_gpa": 20.197, "mean_coordination": 2.54, "mean_bond_length_angstrom": 2.68, "formation_energy_ev_per_atom": -0.064, "bulk_modulus_gpa": 17.099, "shear_modulus_gpa": 7.749, "failures": [], "structure_from_the_learned_potential": {"cubic_cell_side_angstrom": 14.567, "positions_angstrom": {"S": [[9.128, 3.702, 7.459], [4.661, 5.562, 4.333], [13.143, 8.551, 13.255], [1.359, 8.789, 11.07], [1.554, 6.509, 3.665], [1.61, 12.349, 4.242], [11.663, 4.049, 2.362], [12.043, 3.243, 9.368], [8.378, 13.461, 12.732], [3.203, 9.209, 3.326], [0.015, 4.463, 7.53], [3.343, 3.56, 13.836], [12.819, 6.743, 4.086], [11.421, 1.488, 6.017], [0.823, 6.037, 13.141], [11.266, 6.364, 8.514], [6.189, 4.655, 1.397], [10.506, 7.551, 1.481], [12.018, 13.635, 13.215], [7.272, 2.216, 13.929], [13.105, 10.721, 10.418], [3.573, 6.872, 0.602], [9.848, 12.848, 6.358], [13.444, 13.085, 6.746], [14.194, 8.889, 1.525], [0.873, 11.939, 13.092], [13.928, 12.973, 1.634], [4.754, 0.264, 12.673], [0.581, 3.998, 1.892], [13.701, 13.958, 10.171], [6.916, 1.793, 10.091]], "Sb": [[9.142, 1.27, 6.894], [11.315, 12.544, 8.352], [10.192, 8.046, 3.906], [3.705, 4.467, 1.625], [14.048, 0.248, 12.509], [11.787, 13.697, 5.053], [13.156, 11.665, 14.21], [1.718, 12.203, 1.83], [5.531, 2.607, 12.13], [0.93, 11.243, 10.675], [13.437, 8.313, 10.823], [14.018, 4.605, 9.914], [14.546, 0.914, 8.421], [6.648, 14.395, 14.218], [0.371, 4.281, 4.39], [11.502, 4.213, 7.124], [0.023, 8.567, 3.909], [4.934, 1.115, 8.502], [12.647, 6.295, 1.623], [6.284, 6.662, 2.854], [0.992, 8.425, 13.817], [9.324, 4.421, 1.804], [3.277, 5.861, 12.959], [7.72, 13.738, 10.378], [9.395, 4.228, 11.053], [3.375, 7.511, 5.168], [3.725, 11.125, 4.77], [14.334, 1.693, 1.667]], "Te": [[0.349, 8.003, 7.397], [11.906, 10.575, 3.944], [14.544, 1.201, 4.441], [8.478, 5.553, 4.306], [1.212, 2.416, 10.589], [2.221, 10.001, 7.558], [10.274, 8.128, 7.214], [2.315, 13.983, 7.727], [10.053, 2.38, 13.169], [6.117, 10.14, 0.998], [10.636, 0.755, 1.72], [9.045, 13.104, 2.221], [10.156, 8.113, 11.12], [2.456, 2.465, 5.118], [4.764, 9.414, 11.492], [7.578, 7.038, 14.123], [12.284, 10.004, 6.872], [12.85, 2.825, 12.896], [8.556, 1.988, 3.068], [5.29, 11.258, 9.362], [4.651, 7.497, 8.495], [10.491, 10.975, 1.385], [3.733, 3.722, 9.608], [6.075, 5.097, 8.533], [4.573, 1.425, 1.999], [2.186, 5.889, 7.952], [9.309, 11.198, 10.165], [6.926, 5.704, 11.762], [2.297, 0.383, 0.872], [3.377, 13.927, 10.337], [4.401, 11.18, 13.55], [6.304, 8.712, 5.729], [7.919, 9.907, 3.777], [11.049, 5.922, 12.513], [5.56, 0.14, 4.87], [6.384, 13.385, 7.26], [10.108, 0.485, 9.523], [5.178, 12.307, 2.453], [7.554, 9.854, 8.439], [5.687, 2.709, 5.962], [8.637, 9.373, 13.093]]}}, "structure_relaxed_by_dft": {"cubic_cell_side_angstrom": 14.682, "positions_angstrom": {"S": [[9.302, 3.716, 7.471], [4.735, 5.648, 4.178], [13.138, 8.593, 13.526], [1.239, 8.756, 11.3], [1.612, 6.527, 3.437], [1.617, 12.473, 4.188], [11.609, 4.115, 2.257], [12.26, 3.121, 9.365], [8.601, 13.579, 12.819], [3.27, 9.34, 3.185], [0.349, 4.157, 7.623], [3.438, 3.667, 13.89], [13.033, 6.681, 4.166], [11.289, 1.508, 5.756], [0.753, 6.056, 13.273], [11.586, 6.3, 8.554], [6.24, 5.098, 1.086], [10.636, 7.528, 1.616], [12.077, 13.766, 13.352], [7.319, 2.378, 13.72], [13.077, 10.534, 10.482], [3.494, 7.014, 0.52], [10.054, 12.888, 6.469], [13.558, 13.357, 6.957], [14.125, 8.944, 1.642], [0.656, 11.831, 13.296], [13.875, 12.926, 1.801], [4.988, 0.048, 12.822], [0.455, 3.952, 1.853], [13.798, 13.935, 10.327], [6.998, 1.767, 10.061]], "Sb": [[9.17, 1.262, 6.988], [11.479, 12.694, 8.535], [10.36, 8.083, 4.109], [3.797, 4.706, 1.522], [14.17, 0.162, 12.656], [11.894, 13.802, 5.115], [13.04, 11.76, 14.435], [1.668, 12.566, 1.718], [5.507, 2.362, 12.048], [0.755, 11.192, 10.84], [13.424, 8.17, 11.133], [14.258, 4.457, 9.948], [14.643, 0.718, 8.494], [6.993, 14.624, 14.328], [0.468, 4.313, 4.334], [11.694, 4.151, 7.159], [0.044, 8.563, 3.954], [5.029, 1.101, 8.486], [12.863, 6.264, 1.714], [6.392, 6.895, 2.815], [0.882, 8.451, 14.026], [9.477, 5.035, 1.573], [3.217, 5.938, 12.973], [7.809, 13.736, 10.478], [9.517, 4.3, 11.044], [3.389, 7.588, 4.944], [3.735, 11.291, 4.65], [14.385, 1.58, 1.714]], "Te": [[0.419, 7.633, 7.575], [12.272, 10.496, 4.274], [0.11, 1.214, 4.545], [8.51, 5.632, 4.237], [1.292, 2.3, 10.74], [2.193, 9.735, 7.741], [10.347, 8.13, 7.566], [2.257, 13.863, 7.868], [10.251, 2.386, 13.116], [6.263, 10.319, 1.027], [9.867, 0.642, 1.311], [9.248, 13.197, 3.038], [10.15, 8.271, 11.335], [2.557, 2.465, 4.924], [4.781, 9.501, 11.613], [7.32, 7.781, 14.384], [12.429, 9.943, 7.016], [13.021, 2.783, 12.927], [8.416, 2.413, 2.906], [5.267, 11.554, 9.389], [4.426, 7.802, 8.503], [10.193, 11.309, 1.285], [3.601, 3.902, 9.749], [6.107, 5.344, 8.921], [5.721, 1.883, 2.366], [2.481, 5.685, 7.65], [9.334, 11.223, 10.134], [6.959, 5.556, 11.61], [2.265, 0.61, 1.047], [3.401, 13.794, 10.413], [4.389, 11.129, 13.74], [6.328, 8.683, 5.77], [8.109, 9.944, 3.934], [10.784, 6.0, 12.848], [5.655, 0.286, 4.713], [6.387, 13.481, 7.411], [10.227, 0.478, 9.603], [5.186, 12.625, 2.561], [7.569, 10.074, 8.172], [5.874, 2.742, 6.221], [8.843, 9.817, 13.332]]}}, "run_times": ["melt and quench on a learned NEP in LAMMPS, and an anneal on PET-MAD-S 1.6, 6 runs (100 atoms): 739 to 1,071 s each on 4 vCPUs (AMD EPYC, Intel Xeon).", "r²SCAN+rVV10 relaxation in VASP, 6 runs (100 atoms): 1,157 to 4,193 s each on 16 vCPUs (AMD EPYC, Intel Xeon).", "r²SCAN response to a field in VASP, 3 runs (100 atoms): 3,809 to 4,222 s each on 16 vCPUs (AMD EPYC).", "r²SCAN+rVV10 force constants in VASP, 3 runs (100 atoms): 651 to 769 s each on 16 vCPUs (AMD EPYC, Intel Xeon).", "r²SCAN+rVV10 elastic constants in VASP, 5 runs (100 atoms): 1,195 to 1,739 s each on 16 vCPUs (AMD EPYC, Intel Xeon).", "HSE06 levels in VASP, 4 runs (100 atoms): 217 to 268 s each on 16 vCPUs (AMD EPYC).", "r²SCAN optical spectrum in VASP, 4 runs (100 atoms): 421 to 1,077 s each on 16 vCPUs (AMD EPYC, Intel Xeon).", "r²SCAN response to a field in VASP, with no result: 115 s on 16 vCPUs (AMD EPYC).", "r²SCAN+rVV10 elastic constants in VASP, with no result: 274 s on 16 vCPUs (AMD EPYC)."]}